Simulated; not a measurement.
{"material": "amorphous Ta₀.₈La₀.₂O₁.₉₇N₀.₂₂ on monolayer WSe₂", "family": "amorphous insulators on monolayer channels", "design": {"channel": "WSe2", "host": "Ta", "guest": "La", "share": 0.2, "nitrogen": 0.1}, "what": "one periodic stack of amorphous Ta₀.₈La₀.₂O₁.₉₇N₀.₂₂ and monolayer WSe₂, with two interfaces", "formula": "La7Ta29W12H8N8O75Se24", "method": "A stack is periodic, with one perfect trigonal prismatic sheet of 12 formula units between the two faces of a film of the insulator. The film was melted and quenched alone by the learned potential PET-MAD, with every mass set to 25 u, and four hydrogens on each face, which extra anions balance (two H₂O in an oxide). Restraints kept it within 21 Å, the anions apart, and each hydrogen on an anion near its face. That potential, with D3's dispersion, laid the sheet on the film and set the stack's height. Then r²SCAN+rVV10 relaxed its atoms for up to about eight steps at Γ, and r²SCAN at one other k-point lined up the sheet and the film's middle by the potentials at their atoms. The insulator's edges are medians over 6 cells of the glass alone, which PET-MAD quenched and r²SCAN relaxed. They are from PBE0 with 1/ε∞ of exact exchange, in one snapshot of PET-MAD's zero-point and 300 K vibrations. The sheet is cut from the 2H crystal, as r²SCAN+rVV10 relaxes that. Its edges are the free sheet's in HSE06, each moved as spin–orbit coupling moves r²SCAN's. The code is our DFT code, but for the crystal, the spin–orbit shifts and the glass's ε∞, which are VASP's.", "check_against_measurements": {"summary": "This method failed its check, against 20 barriers for holes by photoemission on MoS₂ and WS₂ of one or more layers. A change of insulator was 1.31 eV off (root mean square), where 0.5 was allowed and predicting no change gives 1.28. The values were 1.0 eV off, and the worst, one each of TiO₂ and ZnO, 2.5 eV. Three changes of channel on silica were 0.95 eV off, against 0.57. Six conduction edges by internal photoemission were from 0.4 eV too low to 1.4 eV too high. These figures are from before hydrogen was tethered to the anions in the melt. The channel's gap, which the barrier for electrons subtracts, is unchecked, as are the density, the permittivity and the bonds.", "properties": {}}, "caveats": ["The barriers rest on the dipoles of the film's faces, which the potential and the assumed amount of hydrogen set, and the standard errors leave that out. The potential feels no long-range field, and nothing keeps a film unpolarised. So a stack's barriers are for the film's middle, between faces whose own can differ by 2 eV. An insulator that is grown on a sheet may meet it quite differently, and its screening of the sheet's gap isn't included.", "A stack has a gap if r²SCAN gives it over 0.3 eV at its one k-point. The others are averaged in, and the mean is unsound if they are the majority.", "By our own rule, a cell is partly crystallised if its cations' strongest Bragg peak is over half a perfect crystal's. Glassy ones have 0.15 to 0.4 of it, and some lie between.", "The hybrid's gaps of these glasses can miss those of real films by about 2 eV either way. Silica's is 9.9 eV against a measured 8.9 (Afanas'ev and Stesmans, 2000).", "The quick quench leaves defects in some films, such as molecules of water, or silicon with under four anions."], "this_stack": {"electron_barrier_ev": 0.851, "hole_barrier_ev": 2.276, "r2scan_gap_at_one_k_point_ev": 2.252}, "mean_of_all_stacks": {"electron_barrier_ev": 0.647, "hole_barrier_ev": 2.483, "percent_with_a_gap": 100.0}, "partly_crystallised": false, "strongest_bragg_peak_of_the_cations": 0.339, "closest_pair_across_without_hydrogen": {"atoms": "Se–O", "angstrom": 3.01}, "hydrogens_on_no_anion": 0, "oxygens_with_two_or_more_hydrogens": 1, "quench_ps": 14.1, "structure_from_learned_potential": {"lattice_angstrom": [[11.424, 0.0, 0.0], [-5.712, 9.894, 0.0], [0.0, 0.0, 25.066]], "sites_fractional": [["W", 0.1444, 0.6443, 0.0533], ["Se", 0.8109, 0.3111, 0.9861], ["Se", 0.8119, 0.3116, 0.1191], ["W", 0.3114, 0.9775, 0.0536], ["Se", 0.9786, 0.6446, 0.9865], ["Se", 0.9775, 0.6443, 0.1195], ["W", 0.1434, 0.1453, 0.0527], ["Se", 0.8109, 0.8103, 0.9865], ["Se", 0.812, 0.8128, 0.1195], ["W", 0.3112, 0.4785, 0.0541], ["Se", 0.9779, 0.1446, 0.9856], ["Se", 0.9762, 0.1453, 0.118], ["W", 0.479, 0.812, 0.054], ["Se", 0.1465, 0.4791, 0.9868], ["Se", 0.1432, 0.4773, 0.1196], ["W", 0.4783, 0.3117, 0.0538], ["Se", 0.1449, 0.9779, 0.9869], ["Se", 0.1432, 0.9779, 0.1185], ["W", 0.6457, 0.645, 0.0538], ["Se", 0.3124, 0.3131, 0.9877], ["Se", 0.3102, 0.3102, 0.1199], ["W", 0.8107, 0.9779, 0.0523], ["Se", 0.4791, 0.6442, 0.9887], ["Se", 0.4788, 0.6453, 0.1205], ["W", 0.6453, 0.1441, 0.053], ["Se", 0.3117, 0.8119, 0.9879], ["Se", 0.3114, 0.8109, 0.1198], ["W", 0.8116, 0.4781, 0.0527], ["Se", 0.4769, 0.144, 0.9877], ["Se", 0.4787, 0.1444, 0.1195], ["W", 0.9766, 0.81, 0.0529], ["Se", 0.6433, 0.4776, 0.9869], ["Se", 0.6456, 0.4778, 0.1199], ["W", 0.9779, 0.3116, 0.0522], ["Se", 0.6435, 0.9769, 0.9864], ["Se", 0.6459, 0.9789, 0.1198], ["O", 0.4417, 0.6496, 0.3649], ["O", 0.023, 0.908, 0.4893], ["Ta", 0.4366, 0.4792, 0.6965], ["O", 0.9124, 0.558, 0.3354], ["O", 0.7149, 0.9538, 0.5955], ["Ta", 0.0704, 0.2235, 0.2864], ["O", 0.5742, 0.7391, 0.8062], ["Ta", 0.8623, 0.489, 0.5159], ["Ta", 0.0439, 0.4136, 0.4337], ["O", 0.8545, 0.1377, 0.7131], ["O", 0.5023, 0.4767, 0.301], ["Ta", 0.627, 0.7822, 0.38], ["O", 0.6588, 0.1416, 0.6515], ["O", 0.7164, 0.7608, 0.3262], ["Ta", 0.7963, 0.1054, 0.3904], ["O", 0.8124, 0.9196, 0.4199], ["Ta", 0.5032, 0.0195, 0.4752], ["O", 0.0997, 0.9486, 0.589], ["N", 0.7924, 0.5952, 0.4776], ["O", 0.4312, 0.1791, 0.3267], ["O", 0.8679, 0.6899, 0.7687], ["O", 0.4836, 0.3151, 0.7878], ["O", 0.6776, 0.5479, 0.8542], ["O", 0.5866, 0.5641, 0.7469], ["O", 0.0896, 0.9474, 0.6903], ["O", 0.9698, 0.3158, 0.263], ["O", 0.6431, 0.4319, 0.3692], ["Ta", 0.5014, 0.3637, 0.8578], ["La", 0.039, 0.5895, 0.7767], ["O", 0.7627, 0.7812, 0.5326], ["O", 0.3456, 0.948, 0.2331], ["O", 0.5272, 0.8725, 0.6831], ["N", 0.3285, 0.3267, 0.3929], ["N", 0.234, 0.4787, 0.4466], ["N", 0.297, 0.3938, 0.7657], ["Ta", 0.3585, 0.7015, 0.6651], ["O", 0.8868, 0.5612, 0.5864], ["O", 0.8414, 0.8972, 0.7156], ["O", 0.3862, 0.6247, 0.7318], ["O", 0.9619, 0.3038, 0.6179], ["O", 0.7082, 0.2322, 0.7642], ["O", 0.3321, 0.0222, 0.6525], ["La", 0.2677, 0.0827, 0.2364], ["O", 0.6366, 0.9464, 0.3606], ["O", 0.7662, 0.394, 0.6761], ["Ta", 0.3663, 0.4677, 0.3433], ["N", 0.7809, 0.2377, 0.3541], ["O", 0.4592, 0.4248, 0.4899], ["O", 0.2992, 0.168, 0.7166], ["O", 0.225, 0.5292, 0.6191], ["O", 0.0585, 0.8712, 0.2543], ["N", 0.3111, 0.2121, 0.8613], ["Ta", 0.3751, 0.5801, 0.8081], ["O", 0.998, 0.4212, 0.72], ["Ta", 0.8093, 0.5443, 0.3977], ["O", 0.2149, 0.5773, 0.8172], ["O", 0.0629, 0.1373, 0.6275], ["O", 0.9058, 0.4191, 0.8402], ["Ta", 0.8498, 0.7977, 0.4646], ["O", 0.1225, 0.8511, 0.7756], ["Ta", 0.2507, 0.9056, 0.7162], ["Ta", 0.745, 0.2615, 0.8366], ["O", 0.7306, 0.3248, 0.5268], ["Ta", 0.9728, 0.8941, 0.7599], ["O", 0.7488, 0.1054, 0.8488], ["O", 0.5387, 0.0417, 0.5487], ["O", 0.8369, 0.8655, 0.8164], ["O", 0.6101, 0.2814, 0.876], ["O", 0.4761, 0.2941, 0.2297], ["Ta", 0.1427, 0.3392, 0.6077], ["Ta", 0.8622, 0.2855, 0.6814], ["O", 0.8795, 0.444, 0.4331], ["N", 0.2248, 0.7322, 0.7], ["O", 0.68, 0.0907, 0.45], ["N", 0.4093, 0.7288, 0.877], ["O", 0.077, 0.0822, 0.785], ["O", 0.7316, 0.3686, 0.2709], ["O", 0.2273, 0.4062, 0.2943], ["Ta", 0.5928, 0.6022, 0.5175], ["O", 0.4665, 0.6445, 0.5357], ["O", 0.1767, 0.1459, 0.3197], ["O", 0.1707, 0.9632, 0.3816], ["O", 0.287, 0.9233, 0.5105], ["O", 0.5434, 0.4057, 0.6677], ["Ta", 0.5618, 0.3428, 0.2933], ["Ta", 0.7346, 0.5154, 0.6328], ["O", 0.4419, 0.8429, 0.4593], ["O", 0.0512, 0.4429, 0.3605], ["La", 0.9695, 0.9065, 0.33], ["O", 0.6314, 0.6791, 0.442], ["O", 0.1766, 0.3209, 0.5372], ["O", 0.4289, 0.4896, 0.8601], ["Ta", 0.5765, 0.9759, 0.6139], ["O", 0.9617, 0.2263, 0.4361], ["O", 0.0477, 0.5112, 0.5033], ["O", 0.9222, 0.0975, 0.3318], ["La", 0.2885, 0.6793, 0.5201], ["Ta", 0.706, 0.6721, 0.8013], ["O", 0.3947, 0.8046, 0.5987], ["O", 0.2835, 0.3294, 0.6498], ["O", 0.4315, 0.1106, 0.4322], ["Ta", 0.1997, 0.0163, 0.5247], ["Ta", 0.2837, 0.3475, 0.4685], ["O", 0.8, 0.6796, 0.6604], ["Ta", 0.2615, 0.2208, 0.7838], ["Ta", 0.217, 0.1113, 0.6412], ["La", 0.5335, 0.2092, 0.7074], ["O", 0.4742, 0.6082, 0.6462], ["Ta", 0.8878, 0.3824, 0.3101], ["La", 0.8745, 0.8952, 0.6226], ["O", 0.894, 0.741, 0.3954], ["O", 0.5305, 0.8498, 0.2527], ["O", 0.2264, 0.1481, 0.4661], ["La", 0.7037, 0.9732, 0.7672], ["Ta", 0.3068, 0.1344, 0.388], ["O", 0.4089, 0.9964, 0.754], ["O", 0.6278, 0.5174, 0.5744], ["O", 0.3073, 0.1668, 0.5725], ["O", 0.0762, 0.1446, 0.2262], ["H", 0.5705, 0.7932, 0.2508], ["H", 0.0857, 0.8039, 0.2517], ["H", 0.5646, 0.8995, 0.2856], ["H", 0.3959, 0.901, 0.2351], ["H", 0.2389, 0.1796, 0.8899], ["H", 0.4989, 0.7661, 0.8963], ["H", 0.4042, 0.8085, 0.8615], ["H", 0.3334, 0.6856, 0.9042]]}, "structure_after_r2scan": {"lattice_angstrom": [[11.424, 0.0, 0.0], [-5.712, 9.894, 0.0], [0.0, 0.0, 25.066]], "sites_fractional": [["W", 0.0832, 0.6103, 0.0484], ["Se", 0.754, 0.277, 0.9821], ["Se", 0.7514, 0.2794, 0.1151], ["W", 0.2507, 0.9443, 0.0482], ["Se", 0.9181, 0.6115, 0.9809], ["Se", 0.9158, 0.6101, 0.1146], ["W", 0.0825, 0.1107, 0.0491], ["Se", 0.7509, 0.7786, 0.981], ["Se", 0.75, 0.7769, 0.1146], ["W", 0.2508, 0.4467, 0.0495], ["Se", 0.9178, 0.1115, 0.9818], ["Se", 0.9158, 0.1101, 0.1156], ["W", 0.4177, 0.7785, 0.0488], ["Se", 0.0847, 0.4444, 0.9819], ["Se", 0.0839, 0.4453, 0.1161], ["W", 0.4173, 0.2778, 0.0475], ["Se", 0.084, 0.9453, 0.9817], ["Se", 0.0836, 0.9438, 0.1149], ["W", 0.5836, 0.6114, 0.0474], ["Se", 0.2475, 0.279, 0.9835], ["Se", 0.2522, 0.2783, 0.115], ["W", 0.7509, 0.9447, 0.0483], ["Se", 0.4156, 0.6112, 0.9821], ["Se", 0.4196, 0.613, 0.1155], ["W", 0.5854, 0.112, 0.0484], ["Se", 0.25, 0.7774, 0.9821], ["Se", 0.2499, 0.7773, 0.1151], ["W", 0.7509, 0.4443, 0.0472], ["Se", 0.4177, 0.1101, 0.9815], ["Se", 0.4181, 0.1123, 0.1139], ["W", 0.9168, 0.7771, 0.0479], ["Se", 0.5821, 0.4432, 0.9805], ["Se", 0.5844, 0.4448, 0.1137], ["W", 0.9189, 0.278, 0.0491], ["Se", 0.5848, 0.9456, 0.9822], ["Se", 0.5847, 0.9453, 0.1154], ["O", 0.4561, 0.651, 0.3651], ["O", 0.0419, 0.915, 0.4932], ["Ta", 0.4523, 0.4793, 0.6993], ["O", 0.9218, 0.5694, 0.3376], ["O", 0.7394, 0.956, 0.6022], ["Ta", 0.0756, 0.2332, 0.2807], ["O", 0.5974, 0.7449, 0.8046], ["Ta", 0.8778, 0.5023, 0.5172], ["Ta", 0.056, 0.4242, 0.4342], ["O", 0.8963, 0.1624, 0.7249], ["O", 0.5025, 0.4739, 0.3001], ["Ta", 0.6387, 0.7892, 0.3803], ["O", 0.6825, 0.1307, 0.6637], ["O", 0.7317, 0.7681, 0.3278], ["Ta", 0.8125, 0.1149, 0.3905], ["O", 0.8335, 0.9324, 0.4197], ["Ta", 0.531, 0.0285, 0.4814], ["O", 0.1242, 0.9522, 0.5928], ["N", 0.8026, 0.6056, 0.4789], ["O", 0.4472, 0.1836, 0.3309], ["O", 0.8912, 0.6965, 0.771], ["O", 0.501, 0.314, 0.7907], ["O", 0.6989, 0.5562, 0.8562], ["O", 0.6048, 0.5628, 0.7493], ["O", 0.1124, 0.9525, 0.6938], ["O", 0.9763, 0.3319, 0.2625], ["O", 0.6518, 0.4433, 0.3701], ["Ta", 0.5257, 0.3737, 0.8602], ["La", 0.0628, 0.6006, 0.785], ["O", 0.779, 0.7908, 0.5341], ["O", 0.343, 0.9558, 0.2257], ["O", 0.545, 0.8646, 0.6872], ["N", 0.3306, 0.3231, 0.3938], ["N", 0.2463, 0.4864, 0.4474], ["N", 0.3168, 0.3974, 0.769], ["Ta", 0.3717, 0.6995, 0.6674], ["O", 0.9081, 0.5884, 0.585], ["O", 0.866, 0.9056, 0.7163], ["O", 0.3968, 0.6201, 0.7341], ["O", 0.9788, 0.3072, 0.6239], ["O", 0.7424, 0.2656, 0.7643], ["O", 0.3551, 0.0285, 0.6563], ["La", 0.2649, 0.0905, 0.2299], ["O", 0.6516, 0.956, 0.3626], ["O", 0.7799, 0.3899, 0.6689], ["Ta", 0.3706, 0.4676, 0.3442], ["N", 0.7895, 0.244, 0.3545], ["O", 0.475, 0.4379, 0.4868], ["O", 0.3209, 0.1754, 0.7193], ["O", 0.2413, 0.532, 0.6228], ["O", 0.0585, 0.8784, 0.2538], ["N", 0.3348, 0.2321, 0.8668], ["Ta", 0.3961, 0.5891, 0.8112], ["O", 0.0171, 0.4454, 0.7218], ["Ta", 0.8182, 0.5546, 0.3991], ["O", 0.2334, 0.5779, 0.8245], ["O", 0.0816, 0.1392, 0.6287], ["O", 0.9293, 0.4214, 0.8469], ["Ta", 0.8681, 0.812, 0.4663], ["O", 0.1457, 0.8595, 0.7803], ["Ta", 0.2733, 0.9132, 0.7203], ["Ta", 0.7664, 0.2693, 0.8378], ["O", 0.7461, 0.3413, 0.5341], ["Ta", 0.9956, 0.9018, 0.7631], ["O", 0.7568, 0.1053, 0.8458], ["O", 0.5682, 0.0483, 0.5548], ["O", 0.8573, 0.8718, 0.8173], ["O", 0.6299, 0.2868, 0.8762], ["O", 0.483, 0.2901, 0.2304], ["Ta", 0.1562, 0.3392, 0.6107], ["Ta", 0.8843, 0.2953, 0.6887], ["O", 0.8893, 0.4544, 0.4349], ["N", 0.2463, 0.7398, 0.7044], ["O", 0.7049, 0.102, 0.4531], ["N", 0.4418, 0.7741, 0.8668], ["O", 0.1003, 0.0861, 0.7891], ["O", 0.7423, 0.3831, 0.2726], ["O", 0.2312, 0.4136, 0.2957], ["Ta", 0.6098, 0.6108, 0.518], ["O", 0.4839, 0.6531, 0.5377], ["O", 0.1805, 0.1534, 0.3073], ["O", 0.1898, 0.9862, 0.3843], ["O", 0.3115, 0.9307, 0.5142], ["O", 0.56, 0.4082, 0.6683], ["Ta", 0.5681, 0.3454, 0.2939], ["Ta", 0.7481, 0.517, 0.6312], ["O", 0.4682, 0.8529, 0.4629], ["O", 0.0619, 0.4578, 0.3616], ["La", 0.9848, 0.9209, 0.3325], ["O", 0.65, 0.6967, 0.4436], ["O", 0.192, 0.3277, 0.5397], ["O", 0.4524, 0.5046, 0.8625], ["Ta", 0.5992, 0.9751, 0.62], ["O", 0.98, 0.2376, 0.4353], ["O", 0.0631, 0.524, 0.504], ["O", 0.9317, 0.1078, 0.3295], ["La", 0.306, 0.6867, 0.522], ["Ta", 0.7266, 0.677, 0.8017], ["O", 0.4139, 0.808, 0.6027], ["O", 0.2982, 0.3319, 0.6531], ["O", 0.4594, 0.122, 0.4392], ["Ta", 0.2215, 0.0219, 0.5279], ["Ta", 0.2958, 0.3556, 0.4702], ["O", 0.8081, 0.6746, 0.6641], ["Ta", 0.2847, 0.2272, 0.7879], ["Ta", 0.2382, 0.1172, 0.6444], ["La", 0.555, 0.2168, 0.709], ["O", 0.4912, 0.6094, 0.6496], ["Ta", 0.8967, 0.3936, 0.3119], ["La", 0.8975, 0.8897, 0.6237], ["O", 0.9115, 0.7528, 0.3983], ["O", 0.537, 0.8678, 0.2542], ["O", 0.2518, 0.1588, 0.4722], ["La", 0.7243, 0.9764, 0.7646], ["Ta", 0.3377, 0.1466, 0.395], ["O", 0.4332, 0.0033, 0.7577], ["O", 0.6377, 0.5216, 0.5746], ["O", 0.3286, 0.1719, 0.5764], ["O", 0.0767, 0.1648, 0.2168], ["H", 0.5899, 0.8241, 0.2492], ["H", 0.0787, 0.8074, 0.2467], ["H", 0.5785, 0.927, 0.2846], ["H", 0.3953, 0.9117, 0.231], ["H", 0.2625, 0.2248, 0.8924], ["H", 0.5319, 0.8169, 0.8863], ["H", 0.4432, 0.8491, 0.8441], ["H", 0.367, 0.749, 0.8941]]}, "definitions": "The barrier for holes is the channel's valence edge less the insulator's, and that for electrons is the insulator's conduction edge less the channel's. By our own rule, the glass's valence edge passes over one filled level for every 20 anions, which in oxides usually puts it 0.2 to 0.7 eV under the highest, and with nitrogen can put it further. Its conduction edge passes over up to as many empty levels that are spread over fewer than ten atoms.", "run_times": ["r²SCAN and HSE06 on the channel in our DFT code, 2 runs (3 to 12 atoms): 24 to 45 s each on 16 vCPUs (AMD EPYC, Intel Xeon).", "melt, quench and vibrations of the glass with PET-MAD, 6 runs (96 atoms): 2,032 to 2,554 s each on 4 vCPUs (AMD EPYC).", "r²SCAN relaxation of the glass in our DFT code, 6 runs (96 atoms): 201 to 747 s each on 16 vCPUs (AMD EPYC, Intel Xeon).", "levels of the glass in our DFT code, once with HSE06 and twice with dielectric-dependent PBE0, 6 runs (96 atoms): 239 to 379 s each on 16 vCPUs (AMD EPYC, Intel Xeon).", "melt and quench of the film with PET-MAD, 16 runs (127 atoms): 1,803 to 2,802 s each on 4 vCPUs (AMD EPYC).", "relaxation of the sheet on the film with PET-MAD and D3, 16 runs (163 atoms): 360 to 1,049 s each on 4 vCPUs (AMD EPYC).", "r²SCAN+rVV10 relaxation of the stack in our DFT code, 16 runs (163 atoms): 88 to 225 s each on 16 vCPUs (AMD EPYC, Intel Xeon)."]}